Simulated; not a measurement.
{"film": "amorphous In–Ga oxide (In:Ga = 3:1)", "defect": "an oxygen vacancy", "method": "Plane-wave PAW DFT in VASP 6.6.1, with the potentials In_d, Ga_d_GW, Zn, O and H, at 450 eV, in a periodic amorphous cell of about 72 metal atoms, made self-consistent at the one k-point (¼, ¼, ¼). Each run begins with a rough one in PBEsol, which in a charged cell gives a BRMIX warning, as it starts from neutral atoms. Every run is a single point at a structure that r²SCAN relaxed in our DFT code, in a cell that a learned potential had quenched. A defect's structure is a minimum from a search about one site. It needn't be the lowest there, nor its charge the stable one. The cell has one defect for about 100 O, and a uniform background cancels any charge. Its O are matched to the perfect film's by the least movement, which also names any vacant site, and a distance from the defect is from the nearest of that site and its H. r²SCAN and LAK are meta-GGAs, and HSE06 is a screened hybrid. A quadrupole coupling, as NMR sees it, is C_Q = eQV_zz/h, where V_zz is the largest principal value in size of the electric field gradient at the nucleus, with the atoms at rest and no spin. η is that tensor's asymmetry, from 0 to 1, and near 1 the sign of C_Q means little. Q is 2.85783 for ²H, −25.58 for ¹⁷O, 772 for ¹¹⁵In, 107 for ⁷¹Ga and 122 for ⁶⁷Zn, in mb (Pyykkö, Mol. Phys. 116, 1328, 2018), the last good to 8%. The cores are frozen, so their polarisation is left out. The atoms described are any H, any hydroxyl's O, the nearest metal to any H on metal and, where electrons are trapped, the nearby metal or pair of metals whose spheres gain most s electrons in r²SCAN. Beside an H, those must also match the metals that hold the electrons in our DFT code. If that leaves no O or no metal, the most changed one is added, which is that within 4 Å whose 1s level the defect moves most, up or down. In, Ga and Zn count as bonded to O within 2.65, 2.35 and 2.5 Å, and to H within 2.45, 2.2 and 2.25, and H to O within 1.3.", "film's_making": "The film is modelled by 8 cubic, periodic and stoichiometric cells of 180 atoms, with no surface and no hydrogen of their own. A learned potential cooled each from a melt, at 10 K/ps from 1,900 to 700 K, at no pressure. r²SCAN relaxed the cells to zero pressure, though a cube keeps a shear stress of about 1 GPa, and aged them: it put a vacancy (neutral, and +2) or a proton at each O, or a hydride beside each metal atom, relaxed, undid that and relaxed again, and kept any form that was over 0.04 eV lower with no O–O or metal–metal bond. A wider search can still find lower ones. A sputtered or ALD film isn't made so, and its structure may differ.", "known_errors": "Against PySCF's r²SCAN with all electrons in 11 small molecules, the gradients at In, Ga and Zn were on average 10 to 12% too small with the usual potentials, and 2 to 4% with semicore ones, which free the next s and p shells. With either they were about 4% too small at O, and 3% too large at H. In four cells of amorphous InGaZnO₄, semicore potentials raised In's by 10%, Ga's by 9% and Zn's by 4%. No value here is corrected for that. In five defects' cells with the usual potentials, a cutoff of 600 eV or four k-points moved an element's in r²SCAN by under 1% on average. No larger cell was tried, and no second code has repeated a film.", "lab_check": "Against seven measured couplings of Zn, Ga and O in crystalline oxides and hydroxides, r²SCAN's median miss was 20%, which misses our bar of 15%, LAK's 20% and HSE06's 18%. r²SCAN's were 20 to 26% too small at three Ga, 43% at the one Zn, and up to 17% too large at three O. With semicore potentials, which we tried afterwards, its median miss was 18%. We found none at In or H, or in a film.", "series": "Quadrupole couplings: oxygen vacancies in amorphous In–Ga oxide (In:Ga = 3:1)", "cell": {"name": "cell 2, site 76", "atoms_with_no_defect": "In54 Ga18 O108", "side_Å": 13.36, "film's_density_g/cm³": 6.51}, "charge": "0", "metals_about_the_vacant_site_in_the_perfect_film": "InGa2", "atoms_within_4_Å_of_the_defect_or_described_below,_by_their_numbers_in_this_cell,_xyz_in_Å": "the vacant site: 0.00 0.00 0.00; Ga 56: 0.28 -0.27 1.46; In 5: 1.00 1.54 -0.43; Ga 64: -0.64 -1.63 -1.63; O 105: 0.10 -0.20 -2.50; O 162: -2.23 -0.50 -1.27; O 151: -0.55 -2.00 1.63; Ga 55: -2.20 1.35 -0.89; O 170: -0.81 2.23 -1.65; O 176: 1.94 -0.35 2.28; O 126: 0.55 -2.82 -0.93; O 95: -0.85 0.27 2.94; O 147: -2.52 1.76 0.87; O 117: 2.56 0.87 -1.77; O 100: 0.48 2.82 1.89; Ga 71: 0.47 -3.31 0.89; O 133: 3.07 2.41 0.53; O 136: 1.07 3.77 -0.80", "about_this_form": ["In r²SCAN this form's highest filled level lies 0.3 to 0.7 eV under the conduction edge. "], "nuclei": [{"nucleus": "¹⁷O of atom 105", "is": "the most changed O within 4 Å", "neighbours_(and_how_many_O_each_metal_has)": "Ga at 1.84 Å (4 O), In at 2.10 Å (6 O), In at 2.17 Å (6 O)", "from_the_defect_Å": 2.51, "in_the_perfect_film": "Ga at 1.82 Å (5 O), In at 2.06 Å (7 O), In at 2.10 Å (6 O)", "moved_from_there_Å": 0.2, "in_the_perfect_film_in_r²SCAN": {"C_Q_MHz": 4.67, "η": 0.33}, "C_Q_MHz": {"r²SCAN": 4.83, "LAK": 4.58, "HSE06": 5.05}, "η": {"r²SCAN": 0.43, "LAK": 0.43, "HSE06": 0.4}}, {"nucleus": "¹¹⁵In of atom 5", "is": "a metal with a share of the trapped electrons", "neighbours": "O at 2.16, 2.26, 2.29 and 2.44 Å; nearest metal Ga at 2.71 Å", "from_the_defect_Å": 1.89, "in_the_perfect_film": "O at 2.10, 2.13, 2.19, 2.24, 2.29 and 2.60 Å; nearest metal In at 3.16 Å", "moved_from_there_Å": 0.23, "s_electrons_gained_in_r²SCAN": 0.12, "in_the_perfect_film_in_r²SCAN": {"C_Q_MHz": 229, "η": 0.51}, "C_Q_MHz": {"r²SCAN": -236, "LAK": -252, "HSE06": -257}, "η": {"r²SCAN": 0.87, "LAK": 0.81, "HSE06": 0.83}}, {"nucleus": "⁷¹Ga of atom 56", "is": "a metal with a share of the trapped electrons", "neighbours": "O at 1.85, 1.93 and 1.94 Å; nearest metal In at 2.71 Å", "from_the_defect_Å": 1.51, "in_the_perfect_film": "O at 1.81, 1.81, 1.87 and 1.88 Å; nearest metal In at 2.98 Å", "moved_from_there_Å": 0.38, "s_electrons_gained_in_r²SCAN": 0.08, "in_the_perfect_film_in_r²SCAN": {"C_Q_MHz": 18.3, "η": 0.24}, "C_Q_MHz": {"r²SCAN": 18.4, "LAK": 19.6, "HSE06": 19.1}, "η": {"r²SCAN": 0.38, "LAK": 0.49, "HSE06": 0.4}}], "other_atoms_within_4_Å": {"columns": "the atom (and its neighbours), its distance from the defect in Å, C_Q in MHz in the perfect film in r²SCAN, the same here in r²SCAN, LAK and HSE06, and η here in r²SCAN", "rows": ["Ga 64 (4 O, was 5 O) 2.40 -17.5 -20.3 -20.4 -21.2 0.92", "O 162 (InGa2, was In2Ga2) 2.62 3.83 4.84 4.51 5.02 0.86", "O 151 (InGa2) 2.63 5.27 5.09 4.73 5.29 0.38", "Ga 55 (4 O) 2.73 13.6 -12.5 -12.6 -13.0 0.51", "O 170 (In2Ga) 2.89 3.97 3.74 3.47 3.92 0.85", "O 176 (In2Ga) 3.01 5.37 4.76 4.44 5.06 0.57", "O 126 (Ga3) 3.02 7.32 7.12 6.72 7.30 0.40", "O 95 (In3Ga) 3.08 3.28 2.68 2.44 2.82 0.47", "O 147 (In2Ga) 3.20 -4.70 -5.04 -4.75 -5.22 0.62", "O 117 (In3) 3.23 5.97 5.80 5.38 6.12 0.32", "O 100 (In3, was In4) 3.43 2.58 2.99 2.77 3.26 0.14", "Ga 71 (4 O) 3.46 15.2 -16.6 -16.7 -17.5 0.55", "O 133 (In4) 3.94 3.52 3.43 3.29 3.59 0.50", "O 136 (In4) 4.00 1.71 -1.52 -1.47 -1.56 0.93"]}, "run_times": ["r²SCAN ground state, with core levels and field gradients, in VASP, 2 runs (179 to 180 atoms): 559 to 739 s each on 16 vCPUs (AMD EPYC, Intel Xeon).", "LAK ground state, with core levels and field gradients, in VASP (179 atoms): 1,005 s on 16 vCPUs (AMD EPYC).", "HSE06 ground state, with core levels and field gradients, in VASP (179 atoms): 2,873 s on 16 vCPUs (Intel Xeon)."]}